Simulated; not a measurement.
{"formula": "C7H11NO7", "space_group": "P2_1", "property": "spin–orbit splittings at the band edges", "method": {"name": "r²SCAN with spin–orbit coupling", "program": "dft", "known_error": "In our tests on 11 semiconductors with no atom heavier than tellurium, r²SCAN's split-off energies were typically 5% under the measured ones (in Carrier and Wei, arXiv:cond-mat/0403409), while its gaps are usually too narrow, and its spin splittings have had only one test against measurement (Sakano et al., arXiv:1205.3005)."}, "notes": ["The bands, and so the gap, were made self-consistent with spin–orbit coupling, with no atom moved.", "Coordinates of k are in the reciprocal axes of the conventional cell.", "The remaining notes are on the crystal's structure and ground state.", "In a crystal of molecules, the gap in r²SCAN+rVV10 was typically 35 to 45% narrower than by G₀W₀ in our tests."], "structure": {"cell": {"a": 6.98, "b": 6.244, "c": 10.045, "beta": 96.17}, "sites": [["C", "2a", 0.0153, 0, 0.4989], ["C", "2a", 0.1869, 0.4724, 0.1337], ["C", "2a", 0.1992, 0.4932, 0.5165], ["C", "2a", 0.2894, 0.5903, 0.7615], ["C", "2a", 0.3056, 0.6704, 0.1805], ["C", "2a", 0.3254, 0.535, 0.6233], ["C", "2a", 0.4849, 0.1135, 0.7795], ["H", "2a", 0.0134, 0.5489, 0.7134], ["H", "2a", 0.0785, 0.0557, 0.8387], ["H", "2a", 0.1585, 0.8713, 0.0338], ["H", "2a", 0.1894, 0.3568, 0.2156], ["H", "2a", 0.2488, 0.3972, 0.0498], ["H", "2a", 0.2596, 0.4542, 0.4248], ["H", "2a", 0.2444, 0.7456, 0.2647], ["H", "2a", 0.3023, 0.0141, 0.6359], ["H", "2a", 0.3554, 0.7564, 0.9868], ["H", "2a", 0.3778, 0.9598, 0.0957], ["H", "2a", 0.4776, 0.5312, 0.6094], ["O", "2a", 0.002, 0.036, 0.9133], ["O", "2a", 0.0931, 0.9939, 0.6181], ["O", "2a", 0.1098, 0.0117, 0.3981], ["O", "2a", 0.1171, 0.5847, 0.7977], ["O", "2a", 0.3635, 0.1389, 0.8574], ["O", "2a", 0.4294, 0.6405, 0.8428], ["O", "2a", 0.4515, 0.0377, 0.6584], ["N", "2a", 0.2974, 0.8251, 0.0684]], "relaxed_in": "r²SCAN+rVV10", "starting_structure": "a measured one from the Crystallography Open Database"}, "values": {"r²SCAN_gap_without_the_coupling_eV": 3.55, "r²SCAN_gap_with_the_coupling_eV": 3.55, "valence_top_at": "zone-boundary point k = (0, 0, 0.5)", "conduction_bottom_at": "near k = (0.12, 0.37, −0.29)", "valence_spin_splitting_meV": 0, "valence_spin_splitting_coefficient_α_eV_Å": "under 0.05", "conduction_spin_splitting_meV": 0}, "ground_state": {"method": "r²SCAN+rVV10", "program": "dft", "energy_above_hull_meV_per_atom": 159, "magnetic_order": "none"}, "notes_on_the_results": {"notes": ["Without the coupling, neither edge is a threefold level that lies clear of the other bands, so no split-off energy is given.", "Spins at the valence edge: the band's two branches lie within 1 meV of each other. Near the zone-boundary point k = (0, 0, 0.5) they have no splitting that is linear in k, or one with a coefficient under 0.05 eV Å. The fit gives about 0.012, which is too small to be resolved here.", "Spins at the conduction edge: the band's two branches lie within 1 meV of each other. The edge is a valley away from the k-points at which time reversal makes them meet, so it has no linear coefficient.", "The remaining notes are on the crystal's structure and ground state.", "Its volume ends 8% smaller than in the measured structure from which it began. The calculation leaves out thermal and zero-point expansion."]}, "run_times": {"this_property": ["r²SCAN single point, 2 runs (52 atoms): 9 s (24 k-points) and 16 s (90 k-points) on 16 vCPUs (AMD EPYC).", "r²SCAN single point with band energies, 2 runs (52 atoms, 24 k-points): 17 s (bands at 62 k-points) and 17 s (bands at 30 k-points) on 16 vCPUs.", "r²SCAN+SOC single point with band energies (52 atoms, 24 k-points, with a search for the band edges over many further k-points): 88 s on 16 vCPUs (AMD EPYC).", "Together these used 39 vCPU-minutes."]}}